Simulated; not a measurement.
{"formula": "C15H15N5O3Zn", "space_group": "P-1", "property": "electric field gradients and quadrupole couplings", "method": {"name": "r²SCAN+rVV10", "program": "dft", "known_error": "In our tests on 74 crystals, 83 quadrupole couplings of various elements lay typically 10% from the measured ones, and within 25% four times in five, though small ones can be far off."}, "notes": ["The gradients are for atoms at rest. Vzz is the tensor's principal value of largest size. A coupling is the size of eQVzz/h, for the isotope's tabulated quadrupole moment Q (Stone, IAEA, INDC(NDS)-0833, 2021). A site's number counts its element's sites in the structure's order.", "Our tests had no ²H, and no ¹⁴N in a molecule. Where water or a CH₃, NH₃ or NH₄ group turns, a measured coupling is an average, and can be far smaller.", "The remaining notes are on the crystal's structure and ground state.", "In a crystal of molecules, the gap in r²SCAN+rVV10 was typically 35 to 45% narrower than by G₀W₀ in our tests."], "caution": "Some of these results are doubtful; see the notes after them.", "values": {"sites": {"Zn": {"Vzz_1e21_V_per_m2": -3.83, "asymmetry": 0.21, "isotope": "67Zn", "quadrupole_coupling_size_MHz": 11.3, "highest_NQR_line_MHz": 3.36}, "C1": {"Vzz_1e21_V_per_m2": 3.93, "asymmetry": 0.29}, "C2": {"Vzz_1e21_V_per_m2": -1.95, "asymmetry": 0.13}, "C3": {"Vzz_1e21_V_per_m2": -1.99, "asymmetry": 0.03}, "C4": {"Vzz_1e21_V_per_m2": 2.27, "asymmetry": 0.23}, "C5": {"Vzz_1e21_V_per_m2": -1.96, "asymmetry": 0.16}, "C6": {"Vzz_1e21_V_per_m2": -2.4, "asymmetry": 0.41}, "C7": {"Vzz_1e21_V_per_m2": 3.45, "asymmetry": 0.16}, "C8": {"Vzz_1e21_V_per_m2": 1.99, "asymmetry": 0.17}, "C9": {"Vzz_1e21_V_per_m2": 3.95, "asymmetry": 0.25}, "C10": {"Vzz_1e21_V_per_m2": -2.26, "asymmetry": 0.46}, "C11": {"Vzz_1e21_V_per_m2": -2.13, "asymmetry": 0.04}, "C12": {"Vzz_1e21_V_per_m2": 2.0, "asymmetry": 0.32}, "C13": {"Vzz_1e21_V_per_m2": 3.21, "asymmetry": 0.31}, "C14": {"Vzz_1e21_V_per_m2": 1.28, "asymmetry": 0.61}, "C15": {"Vzz_1e21_V_per_m2": 3.1, "asymmetry": 0.85}, "O1": {"Vzz_1e21_V_per_m2": -11.8, "asymmetry": 0.55, "isotope": "17O", "quadrupole_coupling_size_MHz": 7.29, "highest_NQR_line_MHz": 2.07}, "O2": {"Vzz_1e21_V_per_m2": -11.6, "asymmetry": 0.76, "isotope": "17O", "quadrupole_coupling_size_MHz": 7.17, "highest_NQR_line_MHz": 1.97}, "O3": {"Vzz_1e21_V_per_m2": 12.5, "asymmetry": 0.88, "isotope": "17O", "quadrupole_coupling_size_MHz": 7.73, "highest_NQR_line_MHz": 2.08}, "N1": {"Vzz_1e21_V_per_m2": -5.12, "asymmetry": 0.46, "Vzz_axis": "at 51° to its shortest bond (to C)", "isotope": "14N", "quadrupole_coupling_size_MHz": 2.53, "highest_NQR_line_MHz": 2.19}, "N2": {"Vzz_1e21_V_per_m2": -3.24, "asymmetry": 0.83, "Vzz_axis": "at 89° to the line to its nearest atom, an H", "isotope": "14N", "quadrupole_coupling_size_MHz": 1.6, "highest_NQR_line_MHz": 1.53}, "N3": {"Vzz_1e21_V_per_m2": 3.11, "asymmetry": 0.84, "Vzz_axis": "at 86° to the line to its nearest atom, an H", "isotope": "14N", "quadrupole_coupling_size_MHz": 1.54, "highest_NQR_line_MHz": 1.48}, "N4": {"Vzz_1e21_V_per_m2": -4.77, "asymmetry": 0.54, "Vzz_axis": "at 52° to its shortest bond (to C)", "isotope": "14N", "quadrupole_coupling_size_MHz": 2.36, "highest_NQR_line_MHz": 2.09}, "N5": {"Vzz_1e21_V_per_m2": -5.04, "asymmetry": 0.62, "Vzz_axis": "at 51° to its shortest bond (to C)", "isotope": "14N", "quadrupole_coupling_size_MHz": 2.49, "highest_NQR_line_MHz": 2.25}, "H1": {"Vzz_1e21_V_per_m2": 2.95, "asymmetry": 0.08, "isotope": "2H", "quadrupole_coupling_size_MHz": 0.204, "highest_NQR_line_MHz": 0.157}, "H2": {"Vzz_1e21_V_per_m2": 2.7, "asymmetry": 0.15, "isotope": "2H", "quadrupole_coupling_size_MHz": 0.187, "highest_NQR_line_MHz": 0.147}, "H3": {"Vzz_1e21_V_per_m2": 2.67, "asymmetry": 0.06, "isotope": "2H", "quadrupole_coupling_size_MHz": 0.185, "highest_NQR_line_MHz": 0.142}, "H4": {"Vzz_1e21_V_per_m2": 2.93, "asymmetry": 0.08, "isotope": "2H", "quadrupole_coupling_size_MHz": 0.203, "highest_NQR_line_MHz": 0.156}, "H5": {"Vzz_1e21_V_per_m2": 2.24, "asymmetry": 0.19, "isotope": "2H", "quadrupole_coupling_size_MHz": 0.155, "highest_NQR_line_MHz": 0.123}, "H6": {"Vzz_1e21_V_per_m2": 2.97, "asymmetry": 0.08, "isotope": "2H", "quadrupole_coupling_size_MHz": 0.205, "highest_NQR_line_MHz": 0.158}, "H7": {"Vzz_1e21_V_per_m2": 2.87, "asymmetry": 0.05, "isotope": "2H", "quadrupole_coupling_size_MHz": 0.198, "highest_NQR_line_MHz": 0.151}, "H8": {"Vzz_1e21_V_per_m2": 2.62, "asymmetry": 0.05, "isotope": "2H", "quadrupole_coupling_size_MHz": 0.181, "highest_NQR_line_MHz": 0.138}, "H9": {"Vzz_1e21_V_per_m2": 2.9, "asymmetry": 0.07, "isotope": "2H", "quadrupole_coupling_size_MHz": 0.2, "highest_NQR_line_MHz": 0.154}, "H10": {"Vzz_1e21_V_per_m2": 2.92, "asymmetry": 0.1, "isotope": "2H", "quadrupole_coupling_size_MHz": 0.202, "highest_NQR_line_MHz": 0.156}, "H11": {"Vzz_1e21_V_per_m2": 2.63, "asymmetry": 0.09, "isotope": "2H", "quadrupole_coupling_size_MHz": 0.182, "highest_NQR_line_MHz": 0.14}, "H12": {"Vzz_1e21_V_per_m2": 2.82, "asymmetry": 0.06, "isotope": "2H", "quadrupole_coupling_size_MHz": 0.195, "highest_NQR_line_MHz": 0.149}, "H13": {"Vzz_1e21_V_per_m2": 2.84, "asymmetry": 0.06, "isotope": "2H", "quadrupole_coupling_size_MHz": 0.196, "highest_NQR_line_MHz": 0.15}, "H14": {"Vzz_1e21_V_per_m2": 2.95, "asymmetry": 0.1, "isotope": "2H", "quadrupole_coupling_size_MHz": 0.204, "highest_NQR_line_MHz": 0.158}, "H15": {"Vzz_1e21_V_per_m2": 2.94, "asymmetry": 0.07, "isotope": "2H", "quadrupole_coupling_size_MHz": 0.203, "highest_NQR_line_MHz": 0.156}}}, "structure": {"cell": {"a": 8.446, "b": 9.469, "c": 10.879, "alpha": 89.3, "beta": 63.16, "gamma": 82.52}, "sites": [["Zn", "2i", 0.2051, 0.1863, 0.1443], ["C", "2i", 0.0177, 0.9395, 0.1786], ["C", "2i", 0.0446, 0.4804, 0.1336], ["C", "2i", 0.1718, 0.6455, 0.7702], ["C", "2i", 0.1742, 0.9143, 0.0343], ["C", "2i", 0.1675, 0.1595, 0.43], ["C", "2i", 0.2484, 0.5067, 0.7594], ["C", "2i", 0.2829, 0.6437, 0.3308], ["C", "2i", 0.3003, 0.7537, 0.4073], ["C", "2i", 0.3734, 0.0494, 0.8664], ["C", "2i", 0.3808, 0.2641, 0.4362], ["C", "2i", 0.3921, 0.2706, 0.3069], ["C", "2i", 0.3822, 0.6295, 0.1893], ["C", "2i", 0.4174, 0.8487, 0.3375], ["C", "2i", 0.4829, 0.1595, 0.8074], ["C", "2i", 0.4983, 0.273, 0.8862], ["O", "2i", -0.0059, 0.955, 0.7475], ["O", "2i", 0.0914, 0.15, 0.7846], ["O", "2i", 0.4122, 0.2895, 0.0189], ["N", "2i", 0.0116, 0.3478, 0.1627], ["N", "2i", 0.1086, 0.4293, 0.8213], ["N", "2i", 0.2379, 0.1935, 0.5122], ["N", "2i", 0.2579, 0.2044, 0.3043], ["N", "2i", 0.2734, 0.0348, -0.0043], ["H", "2i", 0.0534, 0.1034, 0.4623], ["H", "2i", 0.1132, 0.3202, 0.8256], ["H", "2i", 0.1237, 0.8894, 0.9615], ["H", "2i", 0.1759, 0.5121, 0.0795], ["H", "2i", 0.1897, 0.1694, 0.6158], ["H", "2i", 0.2337, 0.7403, 0.7343], ["H", "2i", 0.1926, 0.5669, 0.3838], ["H", "2i", 0.2612, 0.8184, 0.0363], ["H", "2i", 0.2231, 0.7644, 0.5185], ["H", "2i", 0.3862, 0.4577, 0.7154], ["H", "2i", 0.3786, 0.9706, 0.7915], ["H", "2i", 0.3764, 0.5402, 0.1306], ["H", "2i", 0.4339, 0.9344, 0.3944], ["H", "2i", 0.4593, 0.303, 0.4804], ["H", "2i", 0.4839, 0.3176, 0.2162]], "relaxed_in": "r²SCAN+rVV10", "starting_structure": "a measured one from the Crystallography Open Database"}, "ground_state": {"method": "r²SCAN+rVV10", "program": "dft", "energy_above_hull_meV_per_atom": 181, "magnetic_order": "none"}, "notes_on_the_results": {"notes": ["By Löwdin's projections, N1's p orbital along the axis of Vzz holds 1.56 electrons, and the two across it 1.24 each on average; N4's p orbital along the axis of Vzz holds 1.55 electrons, and the two across it 1.24 each on average; N5's p orbital along the axis of Vzz holds 1.55 electrons, and the two across it 1.24 each on average. These counts move charge from anions to cations, so they compare only between sites with like neighbours, and to about 0.03 electron. In our tests such counts followed large changes of a gradient, but not always those of about 10%.", "Where the asymmetry is near 1, Vzz's sign and axis say little.", "The remaining notes are on the crystal's structure and ground state.", "Its volume ends 7% smaller than in the measured structure from which it began. The calculation leaves out thermal and zero-point expansion."]}, "run_times": {"this_property": ["r²SCAN+rVV10 single point with electric field gradients (78 atoms, 60 k-points): 28 s on 16 vCPUs (AMD EPYC).", "r²SCAN+rVV10 single point (78 atoms, 60 k-points): 49 s on 16 vCPUs (AMD EPYC).", "Together these used 21 vCPU-minutes."]}}